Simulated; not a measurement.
{"molecule": "Hf(OEt)4", "what": "How tetraethoxohafnium ionises, takes up an electron and breaks into ions, in the gas", "formula": "C8H20HfO4", "ligands": {"OEt": "ethoxo"}, "about": "Each species is calculated as one molecule in vacuum, in its lowest form found. Molecules are chosen to fill series, and some have never been made.", "series": ["The ions of M(OEt)4, in the gas", "The ions of HfX4, in the gas", "The ions of HfCl₄₋ₙ(OEt)ₙ, in the gas", "The ions of Hf(NMe2)₄₋ₙ(OEt)ₙ, in the gas", "The ions of Hf(OEt)ₙ, in the gas", "Ions by the loss of OEt from M(OEt)4, in the gas", "Ions by the loss of X from HfX4, in the gas", "Ions by the loss of OEt from Hf(OEt)ₙ, in the gas"], "method": {"program": "PySCF 2.15.1, with density fitting. Our own code converges most of its orbitals, by direct minimisation, moves the atoms, and does some of its sums in a faster order.", "structures": "Relaxed in ωB97X-D3(BJ) and def2-TZVP (def2-SVP on C and H past 12 atoms), with core potentials beyond Kr, and with diffuse s and p functions for an anion. Differences of its forces gave the harmonic vibrations. Hirshfeld's charges and spins rest on spherical, spin-restricted Hartree–Fock atoms in their ground configurations, with fractional fillings.", "search": "A neutral's shapes, conformers and spins were searched with the learned potential OrbMol-v2, and then with DFT. Each ion was relaxed in its likely spins, first in def2-SVP, from the neutral's structure, from forms that the potential proposed and, with up to 8 atoms, from stretched and bent ones. It's the lowest form that any start reached, even if its bonds changed. Other isomers weren't searched for, and may lie lower.", "energies": "Differences of single points on those structures, with all electrons and scalar relativity (X2C), in x2c-TZVPPall with diffuse s, p and d functions (on H, x2c-TZVPall with a diffuse s). Each electronic state is the lowest found in ωB97X-D3(BJ), and the other methods start from it. Open shells are unrestricted, and so is a singlet where that was found to lower it. The main method is ωB97M-V, whose VV10 term is added after convergence, and B2GP-PLYP is a double hybrid. Each species has the spin that is lowest in ωB97M-V, unless all three other functionals put another lower. PBE0, and r²SCAN more so, tend to spread a hole or an extra electron too widely, which makes such ions too stable. An anion counts only if it holds its electron, in ωB97M-V and at its own structure, since the energy of one that doesn't depends on the basis.", "shared_terms": "Every method's value includes the same spin–orbit shift, from two-component X2C with Boettger's screening, in a split-valence basis, with 30% exact and 70% non-collinear Slater exchange, whose spin part is scaled where a transition metal's spin would otherwise change. In tests that scaling itself lowered a state by up to 0.14 eV (2% of an ionisation energy), and which states had it isn't recorded. The shift can also miss much of a degenerate level's lowering, which matters most in small radicals of heavy metals. Adiabatic values and thresholds are for 0 K, with the same unscaled zero-point energies. Vertical ones have none. An affinity is positive where the anion lies below the neutral.", "neutrals_whose_search_was_refined_in_PBE0-D3(BJ)_in_dft": ["Hf(OEt)4", "Hf(OEt)3", "OEt"]}, "checks_against_measurements": ["On 24 measured vertical ionisation energies of transition metals' compounds (d⁰ and d¹⁰ halides and oxides, metallocenes and two carbonyls), ωB97M-V is off by a mean of 0.22 eV (2.3%), which passes the limit of 5% that was set beforehand, as do its trends. It had no case like this one, so this counts as unchecked.", "On 23 measured adiabatic ionisation energies of transition metals' compounds (small oxides, carbonyls, Cp compounds and three monofluorides), ωB97M-V is off by a mean of 0.22 eV (2.9%), which passes the limit of 5% that was set beforehand, as do its trends. It had no case like this one, so this counts as unchecked.", "On 36 measured adiabatic electron affinities of transition metals' compounds (mostly oxides and carbonyls, with only two halides), ωB97M-V is off by a mean of 0.20 eV (9.8%), which passes the limit of 12% that was set beforehand, as do its trends. It had no case like this one, so this counts as unchecked.", "On 14 measured vertical detachment energies (two thirds of them of metal halides' closed-shell anions), ωB97M-V is off by a mean of 0.13 eV (2.7%), but that is too few to judge. It gave no value for 1 more. Its mean signed error is -2.0%, and its largest is 0.22 eV. Its differences between related molecules are 17% off, and 5 of the 5 that are clearly not zero have the right sign. The other methods' mean errors are PBE0-D3(BJ) 11.1% on 14, r²SCAN-D4 15.0% on 14, B2GP-PLYP-D3(BJ) 5.4% on 14, CCSD(T) 1.2% on 14.", "On 16 measured thresholds of dissociative ionisation (of halomethanes, three hydrides and three carbonyls), ωB97M-V is off by a mean of 0.25 eV (2.1%), which passes the limit of 3% that was set beforehand, as do its trends. It had no case like this one, so this counts as unchecked.", "Vertical affinities and the other thresholds have no check of their own."], "check_of_the_search": "120 of these molecules, of up to 25 atoms, were drawn at random and calculated again from other starts, with twice the search. Of 63 main-group ones, 59 kept their ionisation energies and adiabatic affinity within 0.05 eV (about 0.5% of an ionisation energy), and in 1 a value changed by over 0.2 eV or only one search found the ion. Of 57 with a transition metal, 54 kept their ionisation energies and adiabatic affinity within 0.05 eV (about 0.5% of an ionisation energy), and in none a value changed by over 0.2 eV or only one search found the ion.", "check_in_a_second_code": "Psi4 1.11 repeated ωB97M-V's single points for 56 small molecules drawn at random, from its own first guess and with no search for the electronic state. Of 99 adiabatic ionisation energies and affinities, 88 agree within 0.02 eV (about 0.2% of an ionisation energy, or 1% of an affinity), and 9 differ by over 0.1 eV. In 8 of those Psi4's total energies are the higher, as they would be if it stopped in a higher state. The median difference is 0.3 meV. ", "doubts": ["Some of these results are doubtful; see the notes after them."], "ionisation": {"vertical_ionisation_energy": {"eV": {"ωB97M-V": 9.46, "PBE0-D3(BJ)": 8.82, "r²SCAN-D4": 8.34, "B2GP-PLYP-D3(BJ)": 9.33}, "agreement": "They agree on its sign, and span 1.12 eV (12% of ωB97M-V's).", "of_which_eV": {"spin–orbit": 0.0}}, "adiabatic_ionisation_energy": {"eV": {"ωB97M-V": 8.82, "PBE0-D3(BJ)": 8.61, "r²SCAN-D4": 8.43, "B2GP-PLYP-D3(BJ)": 8.89}, "agreement": "They agree on its sign, and span 0.46 eV (5% of ωB97M-V's).", "of_which_eV": {"zero-point": -0.06, "spin–orbit": 0.01}}, "the_ion's_relaxation_from_the_neutral's_structure_in_ωB97M-V_eV": -0.59, "the_orbital_that_is_emptied_in_ωB97M-V": {"percent_on": {"O 2p": 76, "H 1s": 15, "C 2p": 8}, "rms_radius_Å": 2.5, "without_that_electron_it_is_a": "doublet"}}, "attachment": {"adiabatic_electron_affinity": {"eV": {"ωB97M-V": -0.73, "PBE0-D3(BJ)": -0.7, "r²SCAN-D4": -0.59, "B2GP-PLYP-D3(BJ)": -0.78}, "agreement": "They agree on its sign, and span 0.19 eV (26% of ωB97M-V's).", "of_which_eV": {"zero-point": 0.07, "spin–orbit": -0.07}}, "anion's_vertical_detachment_energy": {"eV": {"ωB97M-V": 1.13, "PBE0-D3(BJ)": 1.19, "r²SCAN-D4": 1.25, "B2GP-PLYP-D3(BJ)": 1.09}, "agreement": "They agree on its sign, and span 0.16 eV (14% of ωB97M-V's).", "of_which_eV": {"spin–orbit": 0.0}}, "the_extra_electron's_orbital_in_the_relaxed_anion_in_ωB97M-V": {"percent_on": {"Hf 5d": 48, "Hf 6s": 34, "O 2p": 5, "beyond the free atoms' filled and partly filled shells": 9}, "rms_radius_Å": 2.0, "without_that_electron_it_is_a": "singlet"}, "notes": ["At the neutral's structure, Hf(OEt)4⁻ isn't bound in these calculations, so no vertical affinity is given.", "In ωB97M-V the anion lies above the neutral and a free electron, so it's at best metastable."]}, "breaking": {"a_threshold_is": "The least energy that an electron has to bring, for two parts at rest in their lowest forms. An ion can appear later than that, since no barrier or rate of breaking is calculated, and attachment happens only at the molecule's resonances, which aren't calculated either. A negative threshold means that the step gives out energy. To break a bond into neutrals or an ion pair, an electron usually has to excite the molecule first, which can take several eV more than the energy given. Only the breaks that are listed were calculated, and another, such as one within a ligand or the loss of H2 or HX, may need less.", "breaks": [{"parts": [{"species": "Hf(OEt)3", "name": "triethoxohafnium", "spins": {"Hf(OEt)3": "doublet", "Hf(OEt)3⁺": "singlet", "Hf(OEt)3⁻": "singlet"}, "in_ωB97M-V_eV": {"adiabatic ionisation energy": 5.79, "adiabatic electron affinity": 0.33}}, {"species": "OEt", "name": "ethoxyl radical", "spins": {"OEt": "doublet", "OEt⁺": "singlet", "OEt⁻": "singlet"}, "in_ωB97M-V_eV": {"adiabatic ionisation energy, to OEt⁺ (rearranged)": 6.28, "adiabatic electron affinity": 1.55}, "notes": ["OEt⁺ has 1 stretched or broken C–H bond (1.89 Å) and 1 new O–H contact at a bonding distance (0.98 Å).", "In the search's def2-SVP, the lowest form with the neutral's bonds is a triplet 3.9 eV higher, which may not be a minimum."]}], "thresholds": [{"bond dissociation energy at 0 K": "Hf(OEt)4 → Hf(OEt)3 + OEt", "eV": {"ωB97M-V": 5.07, "PBE0-D3(BJ)": 4.85, "r²SCAN-D4": 4.82, "B2GP-PLYP-D3(BJ)": 5.16}, "agreement": "They agree on its sign, and span 0.34 eV (7% of ωB97M-V's).", "of_which_eV": {"zero-point": -0.17, "spin–orbit": 0.06}}, {"dissociative ionisation": "e⁻ + Hf(OEt)4 → Hf(OEt)3⁺ + OEt + 2 e⁻", "eV": {"ωB97M-V": 10.87, "PBE0-D3(BJ)": 10.66, "r²SCAN-D4": 10.66, "B2GP-PLYP-D3(BJ)": 10.91}, "agreement": "They agree on its sign, and span 0.25 eV (2% of ωB97M-V's).", "of_which_eV": {"zero-point": -0.11, "spin–orbit": 0.01}, "dissociation_energy_of_Hf(OEt)4⁺_into_these_in_ωB97M-V_eV": 2.04}, {"dissociative ionisation": "e⁻ + Hf(OEt)4 → Hf(OEt)3 + OEt⁺ (rearranged) + 2 e⁻", "eV": {"ωB97M-V": 11.35, "PBE0-D3(BJ)": 11.26, "r²SCAN-D4": 11.27, "B2GP-PLYP-D3(BJ)": 11.45}, "agreement": "They agree on its sign, and span 0.19 eV (2% of ωB97M-V's).", "of_which_eV": {"zero-point": -0.05, "spin–orbit": 0.06}, "dissociation_energy_of_Hf(OEt)4⁺_into_these_in_ωB97M-V_eV": 2.53}, {"dissociative attachment": "e⁻ + Hf(OEt)4 → Hf(OEt)3⁻ + OEt", "eV": {"ωB97M-V": 4.75, "PBE0-D3(BJ)": 4.59, "r²SCAN-D4": 4.6, "B2GP-PLYP-D3(BJ)": 4.81}, "agreement": "They agree on its sign, and span 0.22 eV (5% of ωB97M-V's).", "of_which_eV": {"zero-point": -0.22, "spin–orbit": 0.07}, "dissociation_energy_of_Hf(OEt)4⁻_into_these_in_ωB97M-V_eV": 4.01}, {"dissociative attachment": "e⁻ + Hf(OEt)4 → Hf(OEt)3 + OEt⁻", "eV": {"ωB97M-V": 3.52, "PBE0-D3(BJ)": 3.4, "r²SCAN-D4": 3.33, "B2GP-PLYP-D3(BJ)": 3.55}, "agreement": "They agree on its sign, and span 0.22 eV (6% of ωB97M-V's).", "of_which_eV": {"zero-point": -0.16, "spin–orbit": 0.06}, "dissociation_energy_of_Hf(OEt)4⁻_into_these_in_ωB97M-V_eV": 2.79}, {"ion pair": "e⁻ + Hf(OEt)4 → Hf(OEt)3⁺ + OEt⁻ + e⁻", "eV": {"ωB97M-V": 9.32, "PBE0-D3(BJ)": 9.2, "r²SCAN-D4": 9.16, "B2GP-PLYP-D3(BJ)": 9.31}, "agreement": "They agree on its sign, and span 0.16 eV (2% of ωB97M-V's).", "of_which_eV": {"zero-point": -0.1, "spin–orbit": 0.01}}]}], "notes": ["In ωB97M-V the lowest dissociative ionisation here is e⁻ + Hf(OEt)4 → Hf(OEt)3⁺ + OEt + 2 e⁻, at 10.87 eV. It's the lowest in the other methods too.", "In ωB97M-V the lowest dissociative attachment here is e⁻ + Hf(OEt)4 → Hf(OEt)3 + OEt⁻, at 3.52 eV. It's the lowest in the other methods too."]}, "structures": [{"species": "Hf(OEt)4", "spin": "singlet", "in_ωB97X-D3(BJ)": {"parts": [{"part": "Hf", "count": 1, "Hirshfeld_charge_e": 0.85}, {"part": "OEt", "count": 3, "distances_Å": {"Hf–O": 1.94}, "Hirshfeld_charge_e": -0.21}, {"part": "OEt", "count": 1, "distances_Å": {"Hf–O": 1.929}, "Hirshfeld_charge_e": -0.21}], "angles_degrees": {"O–Hf–O": [108, 109, 110]}, "zero_point_energy_eV": 7.653, "atoms_Å": "Hf 0.000 0.000 0.000; C -1.010 0.807 -3.593; C -1.616 1.539 -2.403; O -1.106 1.060 -1.191; H -1.417 1.194 -4.542; H 0.085 0.932 -3.607; H -1.229 -0.272 -3.537; H -1.411 2.623 -2.481; H -2.716 1.420 -2.406; C 1.632 -3.431 -1.204; C 1.969 -2.038 -1.715; O 1.200 -1.058 -1.079; H 0.569 -3.663 -1.380; H 1.821 -3.501 -0.120; H 2.243 -4.194 -1.713; H 1.794 -1.982 -2.806; H 3.041 -1.822 -1.550; C 3.373 1.244 1.727; C 1.983 1.831 1.930; O 1.028 1.161 1.160; H 3.390 0.181 2.018; H 3.672 1.315 0.669; H 4.119 1.782 2.336; H 1.982 2.904 1.659; H 1.699 1.770 2.997; C -1.789 -3.498 1.007; C -1.964 -2.123 1.637; O -1.110 -1.181 1.054; H -2.015 -3.461 -0.071; H -0.753 -3.851 1.129; H -2.464 -4.232 1.477; H -3.012 -1.786 1.525; H -1.758 -2.177 2.723"}}, {"species": "Hf(OEt)4⁺", "spin": "doublet", "⟨S²⟩_in_ωB97M-V": 0.76, "starts_relaxed": {"by the learned potential": 38, "by DFT": 3}, "in_ωB97X-D3(BJ)": {"parts": [{"part": "Hf", "count": 1, "Hirshfeld_charge_e": 0.91, "Hirshfeld_spin": 0.01}, {"part": "OEt", "count": 2, "distances_Å": {"Hf–O": 1.899}, "Hirshfeld_charge_e": -0.1, "Hirshfeld_spin": 0.02}, {"part": "OEt", "count": 1, "distances_Å": {"Hf–O": 2.208}, "Hirshfeld_charge_e": 0.4, "Hirshfeld_spin": 0.95}, {"part": "OEt", "count": 1, "distances_Å": {"Hf–O": 1.887}, "Hirshfeld_charge_e": -0.1, "Hirshfeld_spin": 0.0}], "angles_degrees": {"O–Hf–O": [104, 109, 113]}, "zero_point_energy_eV": 7.596, "atoms_Å": "Hf 0.000 0.000 0.000; C -2.392 1.469 -2.661; C -1.082 2.120 -2.259; O -0.446 1.384 -1.221; H -2.879 2.052 -3.458; H -2.223 0.449 -3.042; H -3.083 1.417 -1.804; H -0.388 2.178 -3.114; H -1.248 3.146 -1.890; C 1.058 -3.334 -1.585; C 2.045 -2.229 -1.257; O 1.386 -1.130 -0.638; H 0.288 -2.976 -2.288; H 0.561 -3.700 -0.672; H 1.577 -4.183 -2.056; H 2.547 -1.861 -2.167; H 2.823 -2.589 -0.564; C 2.741 2.072 0.357; C 2.042 1.874 1.681; O 0.938 1.075 1.685; H 3.093 1.108 -0.044; H 2.061 2.537 -0.375; H 3.612 2.730 0.484; H 1.719 2.822 2.189; H 2.696 1.471 2.501; C -3.153 -2.287 -0.522; C -2.668 -1.746 0.810; O -1.501 -0.952 0.636; H -3.405 -1.464 -1.211; H -2.383 -2.920 -0.992; H -4.056 -2.899 -0.378; H -3.438 -1.118 1.288; H -2.421 -2.565 1.505"}}, {"species": "Hf(OEt)4⁻", "spin": "doublet", "⟨S²⟩_in_ωB97M-V": 0.75, "starts_relaxed": {"by the learned potential": 38, "by DFT": 3}, "in_ωB97X-D3(BJ)": {"parts": [{"part": "Hf", "count": 1, "Hirshfeld_charge_e": 0.51, "Hirshfeld_spin": 0.83}, {"part": "OEt", "count": 2, "distances_Å": {"Hf–O": 2.018}, "Hirshfeld_charge_e": -0.39, "Hirshfeld_spin": 0.03}, {"part": "OEt", "count": 1, "distances_Å": {"Hf–O": 2.002}, "Hirshfeld_charge_e": -0.36, "Hirshfeld_spin": 0.04}, {"part": "OEt", "count": 1, "distances_Å": {"Hf–O": 2.03}, "Hirshfeld_charge_e": -0.38, "Hirshfeld_spin": 0.03}], "angles_degrees": {"O–Hf–O": [88, 91, 92, 95, 137, 172]}, "zero_point_energy_eV": 7.578, "atoms_Å": "Hf 0.000 0.000 0.000; C 1.170 -3.000 -2.171; C 1.833 -2.355 -0.955; O 0.894 -1.808 -0.082; H 0.611 -2.233 -2.730; H 1.921 -3.454 -2.842; H 0.463 -3.783 -1.852; H 2.439 -3.120 -0.421; H 2.542 -1.581 -1.313; C -1.091 -0.173 4.171; C -1.669 -0.664 2.842; O -0.872 -0.321 1.773; H -1.008 0.926 4.173; H -0.082 -0.590 4.323; H -1.729 -0.477 5.020; H -1.797 -1.768 2.896; H -2.692 -0.243 2.719; C -0.286 1.911 -3.540; C 0.903 1.545 -2.650; O 0.647 0.426 -1.873; H -0.059 2.792 -4.168; H -1.166 2.139 -2.918; H -0.548 1.067 -4.199; H 1.154 2.414 -2.007; H 1.789 1.363 -3.299; C -0.875 3.188 2.017; C 0.493 2.565 1.741; O 0.524 1.890 0.524; H -1.642 2.398 2.052; H -0.882 3.733 2.978; H -1.144 3.891 1.212; H 0.747 1.885 2.581; H 1.262 3.368 1.745"}}], "notes_on_the_results": {"doubts": ["OEt keeps 1 imaginary mode, of up to 64i cm⁻¹, which pushing the atoms that way didn't remove.", "In r²SCAN-D4 the adiabatic ionisation energy is above the vertical one, by up to 0.13 eV in electronic energy, which a method's own lowest structures and states couldn't give. These are single points on ωB97X-D3(BJ)'s, so at least one of the two values is poor there."]}, "run_times": ["ωB97X-D3(BJ) relaxations of a neutral species, with its vibrations, and its single points in four functionals and with spin–orbit coupling, and its ions at that structure, its Hartree–Fock orbitals and its dipole in small fields, in PySCF, 2 runs (25 to 33 atoms): 1,843 to 3,538 s each on 16 vCPUs (AMD EPYC).", "search over the ions' shapes, conformers and spins, with the learned potential OrbMol-v2, 3 runs (8 to 33 atoms): 68 to 436 s each on 4 vCPUs (AMD EPYC, Intel Xeon).", "ωB97X-D3(BJ) relaxations of a cation, with its vibrations, and its single points in four functionals and with spin–orbit coupling, in PySCF, 2 runs (25 to 33 atoms): 1,263 to 4,919 s each on 16 vCPUs (AMD EPYC).", "ωB97X-D3(BJ) relaxations of an anion, with its vibrations, and its single points in four functionals and with spin–orbit coupling, in PySCF, 2 runs (25 to 33 atoms): 2,081 to 9,164 s each on 16 vCPUs (AMD EPYC).", "ωB97X-D3(BJ) relaxations of a neutral species, with its vibrations, and its single points in four functionals and with spin–orbit coupling, and its ions at that structure, its Hartree–Fock orbitals and its dipole in small fields, in PySCF (8 atoms): 363 s on 4 vCPUs (AMD EPYC).", "ωB97X-D3(BJ) relaxations of a cation, with its vibrations, and its single points in four functionals and with spin–orbit coupling, in PySCF (8 atoms): 271 s on 4 vCPUs (AMD EPYC).", "ωB97X-D3(BJ) relaxations of an anion, with its vibrations, and its single points in four functionals and with spin–orbit coupling, in PySCF (8 atoms): 289 s on 4 vCPUs (AMD EPYC)."]}